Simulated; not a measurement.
{"formula": "Ba2HfSe2S2", "space_group": "I4/mmm", "property": "point defect", "of": {"defect": "Cr on Hf's site"}, "method": {"name": "HSE06 supercell at one k-point, with the atoms held where r²SCAN+rVV10 left them after a search in PBEsol, and corrected for its size", "program": "VASP 6.6.1, with our DFT code for the band gap and the permittivities, and pydefect 0.10.1 for the correction", "known_error": "Twelve levels of V to Ni in five semiconductors, none an oxide or halide, lay 0.2 eV too near the valence band on average and up to 0.75."}, "notes": ["Charges from +2 to −2 were calculated, in a supercell of 56 atoms whose images lie 9.9 Å apart. There, at one mean-value k-point, away from Γ, VASP relaxed 33 defect structures with PBEsol, and then, with r²SCAN+rVV10, the best at each charge that the defect held. A relaxation stops, often at its first step in the second functional, once it is predicted to gain under 4 meV more in the first or 8 meV in the second, and that gain is counted. One that runs out of steps may have up to 50 meV left. The size correction (after Kumagai and Oba) uses a static permittivity of 17 to 30 by axis.", "Only the nearest neighbours are listed, so longer bonds may be left out.", "The remaining notes are on the crystal's structure and ground state.", "With spin–orbit coupling a gap in r²SCAN+rVV10 is usually too narrow, so it needn't be nearer the real one than the gap without."], "caution": "Some of these results are doubtful; see the notes after them.", "values": {"host_band_gap_eV": 1.41, "stable_charges": [0, -1], "transition_levels": [{"charges": "0/-1", "above_valence_band_eV": 0.16, "below_conduction_band_eV": 1.24}]}, "structure": {"cell": {"a": 4.939, "c": 16.352}, "sites": [["Ba", "4e", 0, 0, 0.3611], ["Hf", "2a", 0, 0, 0], ["Se", "4e", 0, 0, 0.1644], ["S", "4c", 0, 0.5, 0]], "relaxed_in": "r²SCAN+rVV10", "starting_structure": "a calculated one from the Alexandria database"}, "ground_state": {"method": "r²SCAN+rVV10", "program": "our DFT code", "energy_above_hull_meV_per_atom": 0, "magnetic_order": "none"}, "notes_on_the_results": {"notes": ["VASP then ran HSE06 on four of the defect's structures and on the perfect cell, with the atoms held. Those are the states that were stable in r²SCAN or might become so, with any other spin that lay lowest in PBEsol but that neither of the two could hold, and the hybrid hasn't tested any other charge. The valence-band top is the perfect cell's highest level, moved by r²SCAN's step from its k-point to the true top, and the gap of 1.4 eV is HSE06's by our DFT code. These values leave out spin–orbit coupling, which narrows the ground state's gap by 0.11 eV.", "As the Fermi level rises through the gap, the defect's charge goes from 0 to −1. (0/−1) lies 0.16 eV above the valence-band top and 1.24 eV below the conduction-band bottom. No positive state was found to be stable in the gap.", "Counting from the valence-band top, the study from r²SCAN+rVV10's energies, in the same gap, has (0/−1) at 0.35 eV.", "At a charge of 0, with two unpaired electrons and 76% of the atoms' spin on one Cr, it has 4 S at 2.36 to 2.48 Å and 2 Se at 2.60 Å, where Hf had 4 S at 2.47 Å and 2 Se at 2.69 Å. At a charge of −1, with three unpaired electrons and 91% of the atoms' spin on one Cr, it has 4 S at 2.42 Å and 2 Se at 2.61 Å, where Hf had 4 S at 2.47 Å and 2 Se at 2.69 Å.", "In HSE06 some of the charge is in a band at a charge of +2, so that state is left out.", "At a charge of −2 at least one starting structure didn't settle, or rearranged the whole cell, and is left out. Where Cr has a partly filled d or f shell, its levels are less sure, since its structures and spins come from semilocal functionals, and a hybrid too can misplace such a shell.", "The remaining notes are on the crystal's structure and ground state.", "At its size, the gap in r²SCAN+rVV10 is typically 20 to 40% too narrow, by our tests, and can be under half the real one."]}, "run_times": {"this_property": ["Our DFT code, r²SCAN single point, 2 runs (7 atoms): 9 s (75 k-points) and 11 s (243 k-points) on 4 vCPUs (AMD EPYC).", "Our DFT code, r²SCAN single point with band energies, 2 runs (7 atoms, 147 k-points): 10 s (bands at 7 k-points) and 16 s (bands at 65 k-points) on 4 vCPUs (AMD EPYC).", "Our DFT code, HSE06 single point with band energies (7 atoms, 72 k-points, bands at 1 k-point): 33 s on 16 vCPUs (AMD EPYC).", "Our DFT code, r²SCAN single point with band energies (7 atoms, 147 k-points, bands at 4 k-points): 15 s on 4 vCPUs (Intel Xeon).", "Our DFT code, r²SCAN DFPT Γ-point phonons, permittivity and Born charges with their ground state (7 atoms, 147 k-points, further k-points of its own for the field's response): 24 s on 16 vCPUs (AMD EPYC).", "pydefect, finite-size charge corrections, 29 runs: 2 to 4 s each on 4 vCPUs, summing to 75 s.", "Its runs, timed or not, include those on the perfect crystal, and the semilocal search for the defect's structures."]}}